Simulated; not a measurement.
{"formula": "Ca5Ni2As", "space_group": "I4/mcm", "property": "orbital make-up of the electronic states", "method": {"name": "r²SCAN, with Löwdin's projections of the states", "program": "our DFT code", "known_error": "In our tests on 61 crystals, our DFT code and VASP agreed within 0.05 eV on a centre and 1 point on a share nine times in ten, but another choice of orbitals often changes a share by 10 to 60% of itself, and typically moves a centre by 0.1 eV, or by 0.3 for an early metal's d and 0.7 for a metal's p."}, "notes": ["Our DFT code projects the states on free atoms' orbitals, made orthogonal by Löwdin's method, and our own script averages over energy, so counts and shares are approximate.", "A shell's centre is the mean energy of the middle 80% of its filled states, over all its element's atoms, and its marks are the means around their 10% and 90% points. Its count includes its share of the bonds, so a formally empty shell has one too.", "Energies are from the Fermi level, and states are counted down to −12 eV, or −17 for As 4s and As 4p. A shell may have gaps between its marks, so its centre is a mean and needn't be a level. Weight in a distant band can pull a mark far out, and the centre too.", "Densities of states are of both spins, and are converged to about 5%, except beside narrow peaks and in dips. Those at the Fermi level are averaged over about 0.1 eV, so beside a steep edge they take in its tail.", "The rest of the states lies in shells that aren't named, such as most elements' outer s, or in no orbital, as between the atoms. Most metals' empty p shells aren't projected on, so their neighbours' counts and shares take in part of that weight.", "The empty d shell of Ca is projected on for the shares, and not for the counts.", "The d shell of Ca is wide enough to take in part of the neighbours' states, so its weight at the Fermi level can be too high."], "values": {"filled_shells": {"Ni 3d": {"electrons_per_atom": 9.1, "centre_eV": -1.49, "lower_mark_eV": -2.2, "upper_mark_eV": -0.9}, "As 4s": {"electrons_per_atom": 1.8, "centre_eV": -10.72, "lower_mark_eV": -10.8, "upper_mark_eV": -8.7}, "As 4p": {"electrons_per_atom": 4.9, "centre_eV": -2.73, "lower_mark_eV": -3.4, "upper_mark_eV": -1.3}}, "states_at_the_fermi_level_per_eV_per_atom": 0.36, "mean_states_per_eV_per_atom_in_ranges_from_the_fermi_level": {"−1.5 to 0 eV": 1.16, "−0.3 to 0 eV": 0.48, "0 to 0.3 eV": 0.4, "0 to 1.5 eV": 0.66}, "shares_at_the_fermi_level_percent": {"Ca 3d": 40, "Ni 3d": 19, "As 4p": 6, "the rest": 35}, "states_at_the_fermi_level_per_eV_per_atom_of_its_element": {"Ca 3d": 0.23, "Ni 3d": 0.27, "As 4s": 0.007, "As 4p": 0.17}}, "structure": {"cell": {"a": 7.484, "c": 14.381}, "sites": [["Ca", "4c", 0, 0, 0], ["Ca", "16l", 0.1774, 0.6774, 0.1401], ["Ni", "8h", 0.3938, 0.8938, 0], ["As", "4a", 0, 0, 0.25]], "relaxed_in": "r²SCAN", "starting_structure": "a calculated one, made by putting other elements into a structure from the Materials Project or the Crystallography Open Database and relaxing it with the learned potential PET-OMat"}, "ground_state": {"method": "r²SCAN", "program": "our DFT code", "energy_above_hull_meV_per_atom": 69, "magnetic_order": "none"}, "notes_on_the_results": {"notes": ["Within 1.5 eV of the Fermi level the density of states, per eV and atom and averaged over about 0.1 eV, is highest (2.73) at −0.95 eV. It stays above half of that from −1.38 to −0.83 eV. Within 1.5 eV of the Fermi level it is lowest (0.36) at the Fermi level."]}, "run_times": {"this_property": ["Our DFT code, r²SCAN single point with density of states, 2 runs (16 atoms, 6×6×6 k-mesh, 10×10×10 k-mesh for the density of states): 36 to 39 s each on 16 vCPUs (AMD EPYC).", "Of these, the runs added for the analysis of the shells (methods run: r²SCAN) used 10 vCPU-minutes.", "Of these, the runs added for the analysis of the Fermi level (methods run: r²SCAN) used 9.6 vCPU-minutes.", "A calculation may also rest on runs that weren't added for it."]}}